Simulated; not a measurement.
{"formula": "CePS4", "space_group": "I4_1/acd", "property": "relaxed structure and formation energy", "method": {"name": "r²SCAN", "program": "dft", "known_error": "On compounds other than oxides and halides in our tests, it missed measured formation enthalpies by 0.06 eV per atom and volumes by 1.6% on average. Its competing phases and elements may have used any of our builds. Put on one zero, their energies agreed within 0.13 meV per atom in nine of ten, but about one magnetic run in fifty ended in another state."}, "notes": ["A learned potential took the relaxation's first steps, and DFT finished it. No distortion of lower symmetry was looked for, except any that an order of spins or orbitals brings, so the crystal may be unstable against one.", "The hull is built from a list of measured and predicted phases of these elements, in the same method. Most of those were relaxed by a learned potential and then loosely by DFT, which in a few left the potential's cell as it was.", "A label such as Ce1 counts that element's sites, in the structure's order.", "The formation energy is relative to fcc Ce, black P (measured enthalpies usually start from red P or else from white P, which lies higher) and orthorhombic S₈.", "r²SCAN leaves the 4f electron of trivalent Ce at the Fermi level, which can make an insulator a metal. A partly filled 4f shell has several states in r²SCAN, and a calculation can end in one that is up to 0.1 eV per atom above the lowest.", "Its gap is called direct or indirect in the zone of the magnetic cell, which is twice as large as the crystal's primitive cell and folds its bands.", "r²SCAN can choose the wrong magnetic order, or give one to a crystal that really has none.", "The moment on Ce is the spin alone, without the orbital moment, which opposes the spin and is usually larger."], "caution": "Some of these results are doubtful; see the notes after them.", "values": {"formation_energy_eV_per_atom": -1.277, "energy_above_hull_meV_per_atom": 0, "cohesive_energy_eV_per_atom": 4.47, "band_gap_eV": 0.95, "gap_is_direct": true, "least_direct_gap_eV": 0.95, "density_g_per_cm3": 3.35, "volume_Å3_per_atom": 24.69, "magnetic_order": "antiferromagnetic", "kind_of_order_is_decided_in_this_method": true, "net_moment_μB_per_formula_unit": 0.0, "dimensions_of_bonding": 3, "is_polar": false, "nearest_neighbours_Å": {"P–S": 2.04, "Ce–S": 2.93}, "neighbours": {"Ce1": "8 S (4 at 2.93 and 4 at 3.07 Å)", "Ce2": "8 S (4 at 2.98 and 4 at 3.01 Å)", "P": "4 S at 2.04 Å", "S1": "1 P at 2.04 Å and 2 Ce at 2.93 and 2.98 Å", "S2": "1 P at 2.04 Å and 2 Ce at 3.01 and 3.07 Å"}, "lowest_mixture_of_other_formulas": [{"formula": "CeP2S6", "space_group": "P4_2/m", "share_of_atoms": 0.5, "formation_energy_eV_per_atom": -0.91, "structure_is_by_analogy": true}, {"formula": "CeP2S7", "space_group": "Fddd", "share_of_atoms": 0.278, "formation_energy_eV_per_atom": -0.837, "structure_is_by_analogy": true}, {"formula": "Ce3S5", "space_group": "Pnma", "share_of_atoms": 0.222, "formation_energy_eV_per_atom": -2.314, "structure_is_by_analogy": true}], "energy_above_that_mixture_meV_per_atom": -75}, "structure": {"origin_choice": 2, "cell": {"a": 11.044, "c": 19.434}, "sites": [["Ce", "8a", 0, 0.25, 0.375], ["Ce", "8b", 0, 0.25, 0.125], ["P", "16e", 0.036, 0, 0.25], ["S", "32g", 0.068, 0.0022, 0.8367], ["S", "32g", 0.0945, 0.1143, 0.0021]], "relaxed_in": "r²SCAN", "before_relaxation": {"source": "a calculated one from the Materials Project", "space_group": "I4_1/acd", "origin_choice": 2, "cell": {"a": 11.106, "c": 19.392}, "sites": [["Ce", "8a", 0, 0.25, 0.375], ["Ce", "8b", 0, 0.25, 0.125], ["P", "16e", 0.0358, 0, 0.25], ["S", "32g", 0.0669, 0.0018, 0.8378], ["S", "32g", 0.0936, 0.1155, 0.0019]]}}, "notes_on_the_results": {"notes": ["Through its 8 S, each Ce shares edges with 2 Ce and 4 P, and corners with 4 Ce. Through its 4 S, P shares edges with 4 Ce.", "Learned potentials relaxed some other structures of this formula and put them higher, and DFT didn't calculate them, so one may still be lower. The nearest is in space group P2_1/c, and is estimated to lie about 40 meV per atom higher.", "The relaxed crystal is itself among the listed phases, one from the Materials Project, and the Materials Project or the COD lists a sample in its space group.", "Beside the open 4f shell of trivalent Ce, the gap in r²SCAN usually opens at the 4f levels, and one of this size was typically a third of HSE06's in our tests."]}, "run_times": {"relaxation_and_ground_state": ["The learned potential PET-MAD, first guess at the structure, which DFT may not use (48 atoms): 12 s on 4 vCPUs (Intel Xeon).", "r²SCAN single point, 43 runs (spin-polarised): from 69 s (48 atoms, 16 k-points, light settings) to 48 min (48 atoms, 32 k-points) on 16 vCPUs (AMD EPYC), summing to 8.9 h.", "r²SCAN single point, 3 runs (spin-polarised): from 29 min (48 atoms, 32 k-points) to 38 min (96 atoms, 8 k-points, light settings) on 32 vCPUs, summing to 1.7 h.", "r²SCAN relaxation (48 atoms, 16 k-points, spin-polarised, 6 steps): 5.9 min on 16 vCPUs (AMD EPYC).", "r²SCAN single point (48 atoms, 16 k-points, light settings): 25 s on 4 vCPUs (AMD EPYC).", "r²SCAN single point, 2 runs (96 atoms, spin-polarised): 86 s (8 k-points, light settings) and 3.9 min (16 k-points) on 16 vCPUs (AMD EPYC).", "r²SCAN single point, with its SCF unconverged, 3 runs (spin-polarised): from 12 min to 15 min (both of those: 96 atoms, 8 k-points, light settings) on 16 vCPUs (AMD EPYC), summing to 41 min.", "r²SCAN single point with band energies, 2 runs (96 atoms, 16 k-points, spin-polarised): 6.1 min (bands at 24 k-points) and 9.6 min (bands at 68 k-points) on 16 vCPUs (AMD EPYC).", "Together these used 216 vCPU-hours."]}}